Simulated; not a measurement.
{"material": "amorphous In₆₇Zr₁₇Al₁₆ oxide", "family": "amorphous oxide semiconductors", "design": {"base": "In", "second": "Zr", "second_percent": 17, "third": "Al", "third_percent": 16, "fourth": null, "fourth_percent": 0}, "nominal_atomic_percent": {"Al": 6.19, "In": 25.92, "O": 61.32, "Zr": 6.58}, "method": "One cell of this glass, which learned potentials quenched from the melt and DFT then relaxed. One cell's values scatter about the glass's. Springs kept the hot anions from pairing. So fast a quench leaves more disorder than a real glass has, and the composition may really crystallise or unmix. VASP then calculated the cells in r²SCAN+rVV10 at one k-point, without spin. A cell counts as relaxed if no force is over 0.15 eV/Å. A learned potential proposes how the ions follow a strain or a field, and directions in which it slides are pinned. That can leave one cell's modulus a fifth too high. The moduli are Voigt's averages, an upper bound. Neighbours are counted within 1.32 times the cation's usual distance to its three nearest anions, and their means are over the cations. The mean bond length averages each kind of bond's median. The formation energy is from the elements' crystals and molecules, whose runs had their own cutoff and k-meshes, with no correction. The electrons' responses are plain r²SCAN's. The spectrum is of independent electrons on a finer mesh, with the empty bands raised by HSE06's shift. Tauc's line is fitted where α is 30,000 to 200,000 per cm, and no gap is given where it ends well below the cells' lowest transitions. The index is at 633 nm, from ε∞ in a finite field, with that spectrum's dispersion.", "check_against_measurements": {"summary": "Against measurements on dense films and bulk glasses of oxides and oxynitrides, this method's mean error, and its root-mean-square error in a change, were: density 1% low and 5% (45 cases); Young's modulus 18% low and 21% (29 cases); index 1% high and 3% (34 cases); dielectric constant κ 3% low and 37% (76 cases); Tauc gap 13% low and 23% (31 cases, and 1 with no value). Over amorphous materials of all sorts, they were 1% high and 2% for 50 bond lengths, and 1% high and 13% for 53 coordination numbers. No formation energy or thermal conductivity was compared.", "properties": {"density": {"bar": "met", "least_change_taken_as_resolved": "12%"}, "Young's modulus": {"bar": "missed, with an error in a change of 21% (23% among films), against a bar of 11% and 64% for predicting no change", "least_change_taken_as_resolved": "26%"}, "refractive index": {"bar": "missed, with an error in a change of 4.1% among films, against a bar of 3.5% and 19% for predicting no change", "least_change_taken_as_resolved": "7%"}, "dielectric constant κ": {"bar": "missed, with an error in a change of 37% (45% among films), against a bar of 15% and 90% for predicting no change", "least_change_taken_as_resolved": "57%"}, "mean bond length": {"bar": "missed, with an error in a change of 2.7% among films, against a bar of 2% and 22% for predicting no change", "least_change_taken_as_resolved": "4%"}, "mean coordination number": {"bar": "missed, with an error in a change of 13% (15% among films), against a bar of 10% and 69% for predicting no change", "least_change_taken_as_resolved": "17%"}}}, "atoms_in_the_cell": {"Al": 6, "In": 26, "O": 60, "Zr": 6}, "density_g_per_cm3": 6.022, "youngs_modulus_gpa": 96.42, "mean_coordination": 5.447, "mean_bond_length_angstrom": 2.095, "formation_energy_ev_per_atom": -2.324, "bulk_modulus_gpa": 66.56, "shear_modulus_gpa": 38.305, "failures": [], "structure_from_the_learned_potential": {"cubic_cell_side_angstrom": 10.86, "positions_angstrom": {"Al": [[10.521, 8.329, 1.694], [4.588, 3.2, 4.202], [8.941, 1.432, 8.676], [5.196, 1.318, 10.504], [6.099, 1.172, 7.553], [9.606, 6.9, 7.249]], "In": [[7.792, 10.185, 1.776], [0.086, 6.978, 4.605], [1.934, 8.421, 9.949], [9.897, 4.214, 3.261], [7.247, 1.543, 4.124], [9.575, 6.051, 10.371], [7.605, 6.769, 2.424], [7.521, 5.266, 5.1], [1.91, 3.461, 4.63], [4.533, 6.24, 4.663], [2.702, 1.358, 8.844], [5.266, 4.1, 1.577], [0.451, 3.936, 7.921], [8.676, 9.875, 5.566], [7.994, 9.314, 8.956], [7.471, 4.322, 8.251], [4.437, 4.111, 7.166], [2.14, 6.88, 6.85], [10.543, 0.529, 3.085], [2.704, 0.773, 1.826], [3.534, 0.644, 5.298], [8.026, 3.033, 0.76], [5.832, 9.177, 5.383], [2.727, 5.045, 10.042], [9.84, 2.142, 5.78], [10.639, 10.819, 10.42]], "O": [[0.847, 2.876, 6.285], [3.499, 1.526, 0.122], [8.307, 5.728, 6.936], [9.882, 8.197, 6.049], [1.783, 6.669, 0.304], [6.221, 2.929, 7.417], [8.474, 3.426, 4.617], [10.528, 0.039, 5.418], [9.896, 10.809, 8.222], [3.033, 5.295, 5.848], [0.557, 9.115, 0.457], [7.17, 4.757, 2.118], [9.141, 6.103, 3.903], [7.31, 8.974, 6.934], [0.184, 5.878, 6.783], [3.807, 4.474, 3.211], [3.137, 1.907, 3.56], [9.305, 7.49, 8.869], [3.758, 2.726, 5.723], [7.38, 0.634, 8.651], [8.061, 1.049, 5.965], [4.128, 5.533, 0.67], [4.09, 9.712, 4.372], [6.057, 2.756, 0.165], [4.616, 7.7, 6.417], [1.096, 8.265, 8.006], [5.657, 5.499, 8.237], [6.37, 8.205, 9.69], [1.728, 8.193, 5.243], [2.282, 0.313, 6.874], [1.908, 3.976, 1.037], [9.654, 9.504, 2.71], [7.226, 10.164, 3.992], [5.931, 10.802, 0.487], [3.95, 8.697, 9.695], [6.587, 8.39, 1.708], [8.774, 9.916, 10.795], [9.349, 7.098, 1.241], [1.569, 10.565, 3.278], [5.448, 0.349, 6.136], [0.987, 5.113, 3.658], [8.458, 1.325, 2.332], [3.467, 9.569, 1.547], [9.262, 2.935, 7.769], [8.097, 4.648, 10.133], [1.508, 10.482, 9.222], [5.599, 4.461, 5.177], [2.902, 3.616, 8.522], [6.494, 7.027, 4.323], [4.785, 1.074, 8.793], [0.638, 1.173, 1.165], [0.062, 2.452, 3.806], [9.34, 1.87, 10.36], [0.917, 7.566, 2.709], [5.731, 2.439, 3.143], [0.338, 4.856, 9.743], [3.587, 7.104, 3.031], [0.824, 2.221, 9.271], [9.833, 4.025, 1.248], [3.172, 6.51, 8.612]], "Zr": [[2.587, 8.865, 3.399], [2.333, 5.808, 2.04], [0.689, 10.037, 7.167], [5.045, 7.384, 8.385], [0.397, 2.997, 0.204], [5.12, 9.008, 0.467]]}}, "structure_relaxed_by_dft": {"cubic_cell_side_angstrom": 10.867, "positions_angstrom": {"Al": [[10.524, 8.329, 1.709], [4.589, 3.204, 4.204], [8.948, 1.43, 8.68], [5.201, 1.312, 10.506], [6.099, 1.169, 7.558], [9.628, 6.906, 7.264]], "In": [[7.79, 10.193, 1.78], [0.084, 6.971, 4.627], [1.937, 8.437, 9.974], [9.894, 4.214, 3.257], [7.246, 1.542, 4.132], [9.595, 6.048, 10.391], [7.608, 6.771, 2.432], [7.524, 5.271, 5.107], [1.91, 3.471, 4.623], [4.537, 6.245, 4.664], [2.701, 1.355, 8.847], [5.26, 4.092, 1.581], [0.463, 3.939, 7.924], [8.679, 9.885, 5.593], [7.995, 9.312, 8.971], [7.489, 4.323, 8.244], [4.439, 4.117, 7.169], [2.172, 6.898, 6.861], [10.551, 0.53, 3.093], [2.705, 0.777, 1.824], [3.532, 0.649, 5.299], [8.035, 3.044, 0.748], [5.829, 9.179, 5.372], [2.729, 5.05, 10.049], [9.85, 2.145, 5.783], [10.646, 10.821, 10.435]], "O": [[0.849, 2.887, 6.281], [3.503, 1.529, 0.114], [8.342, 5.726, 6.932], [9.897, 8.217, 6.075], [1.779, 6.671, 0.309], [6.218, 2.928, 7.435], [8.477, 3.428, 4.623], [10.542, 0.037, 5.417], [9.904, 10.811, 8.214], [3.029, 5.301, 5.848], [0.549, 9.118, 0.472], [7.17, 4.757, 2.112], [9.144, 6.11, 3.908], [7.29, 8.977, 6.949], [0.2, 5.89, 6.782], [3.795, 4.48, 3.219], [3.139, 1.918, 3.555], [9.309, 7.489, 8.885], [3.755, 2.731, 5.724], [7.384, 0.632, 8.654], [8.076, 1.048, 5.967], [4.13, 5.533, 0.679], [4.092, 9.731, 4.358], [6.06, 2.755, 0.16], [4.589, 7.72, 6.407], [1.109, 8.262, 8.025], [5.694, 5.524, 8.178], [6.375, 8.207, 9.712], [1.717, 8.224, 5.262], [2.287, 0.301, 6.882], [1.907, 3.981, 1.043], [9.656, 9.51, 2.712], [7.231, 10.165, 3.997], [5.921, 10.803, 0.494], [3.953, 8.69, 9.705], [6.592, 8.389, 1.712], [8.772, 9.934, 10.804], [9.354, 7.098, 1.251], [1.573, 10.583, 3.293], [5.459, 0.365, 6.12], [0.981, 5.123, 3.657], [8.468, 1.328, 2.341], [3.44, 9.57, 1.534], [9.275, 2.932, 7.769], [8.106, 4.653, 10.131], [1.5, 10.489, 9.23], [5.605, 4.462, 5.172], [2.914, 3.611, 8.531], [6.495, 7.039, 4.329], [4.787, 1.048, 8.795], [0.64, 1.175, 1.169], [0.063, 2.458, 3.805], [9.351, 1.88, 10.363], [0.91, 7.571, 2.728], [5.733, 2.441, 3.144], [0.348, 4.855, 9.748], [3.586, 7.112, 3.03], [0.825, 2.224, 9.273], [9.842, 4.043, 1.239], [3.21, 6.497, 8.617]], "Zr": [[2.577, 8.871, 3.404], [2.326, 5.81, 2.045], [0.69, 10.027, 7.158], [5.068, 7.402, 8.375], [0.4, 2.996, 0.202], [5.112, 8.999, 0.48]]}}, "run_times": ["melt and quench on the learned potential PET-MAD-S 1.6 (with VASP's single points, to correct its pressure), 6 runs (98 to 101 atoms): 1,844 to 7,217 s each on 16 vCPUs (AMD EPYC, Intel Xeon).", "r²SCAN+rVV10 relaxation in VASP, 6 runs (98 to 101 atoms): 580 to 5,537 s each on 16 vCPUs (AMD EPYC, Intel Xeon).", "r²SCAN response to a field in VASP, 3 runs (98 to 101 atoms): 1,491 to 2,687 s each on 16 vCPUs (AMD EPYC, Intel Xeon).", "r²SCAN+rVV10 force constants in VASP, 3 runs (98 to 101 atoms): 849 to 1,146 s each on 16 vCPUs (AMD EPYC, Intel Xeon).", "r²SCAN+rVV10 elastic constants in VASP, 5 runs (98 to 101 atoms): 1,099 to 2,097 s each on 16 vCPUs (AMD EPYC, Intel Xeon).", "HSE06 levels in VASP, 3 runs (98 to 101 atoms): 183 to 305 s each on 16 vCPUs (AMD EPYC, Intel Xeon).", "r²SCAN optical spectrum in VASP, 3 runs (98 to 101 atoms): 2,051 to 2,225 s each on 16 vCPUs (AMD EPYC)."]}